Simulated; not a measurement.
{"formula": "Tl4ZrS4", "space_group": "P-1", "property": "orbital make-up of the electronic states", "method": {"name": "r²SCAN+rVV10, with Löwdin's projections of the states", "program": "our DFT code", "known_error": "In our tests on 61 crystals, our DFT code and VASP agreed within 0.05 eV on a centre and 1 point on a share nine times in ten, but another choice of orbitals often changes a share by 10 to 60% of itself, and typically moves a centre by 0.1 eV, or by 0.3 for an early metal's d and 0.7 for a metal's p."}, "notes": ["Our DFT code projects the states on free atoms' orbitals, made orthogonal by Löwdin's method, and our own script averages over energy, so counts and shares are approximate.", "A shell's centre is the mean energy of the middle 80% of its filled states, over all its element's atoms, and its marks are the means around their 10% and 90% points. Its count includes its share of the bonds, so a formally empty shell has one too.", "Energies are from the valence-band top, and states are counted down to −17 eV. A shell may have gaps between its marks, so its centre is a mean and needn't be a level. Weight in a distant band can pull a mark far out, and the centre too.", "The shares of the highest filled and the lowest empty state are means over any states that are degenerate with them. Those within 0.3 eV can differ, since a flatter band nearby can outweigh that state.", "The rest of the states lies in shells that aren't named, such as most elements' outer s, or in no orbital, as between the atoms. Most metals' empty p shells aren't projected on, so their neighbours' counts and shares take in part of that weight.", "These states are calculated without spin–orbit coupling, which would split Tl 6p.", "The remaining notes are on the crystal's structure and ground state.", "The gap in r²SCAN+rVV10 is typically 20 to 30% too narrow, by our tests.", "With spin–orbit coupling a gap in r²SCAN+rVV10 is usually too narrow, so it needn't be nearer the real one than the gap without."], "caution": "The crystal's structure or ground state is in some doubt; see the notes after the results.", "structure": {"cell": {"a": 9.045, "b": 9.04, "c": 15.507, "alpha": 103.93, "beta": 105.12, "gamma": 90.19}, "sites": [["Tl", "2i", 0.051, 0.584, 0.801], ["Tl", "2i", 0.2209, 0.2236, 0.4005], ["Tl", "2i", 0.2238, 0.5882, 0.5978], ["Tl", "2i", 0.2274, 0.9497, 0.7962], ["Tl", "2i", 0.2288, 0.4006, 0.9935], ["Tl", "2i", 0.3808, 0.5945, 0.3926], ["Tl", "2i", 0.3924, 0.2048, 0.1941], ["Tl", "2i", 0.3946, 0.7798, 0.999], ["Tl", "2i", 0.4149, 0.9616, 0.5998], ["Tl", "2i", 0.4194, 0.4028, 0.8], ["Zr", "1a", 0, 0, 0], ["Zr", "2i", 0.0172, 0.1829, 0.5996], ["Zr", "2i", 0.1745, 0.8072, 0.1994], ["S", "2i", 0.0605, 0.5485, 0.4031], ["S", "2i", 0.0672, 0.8934, 0.5791], ["S", "2i", 0.071, 0.7304, 0.0201], ["S", "2i", 0.0891, 0.0821, 0.1792], ["S", "2i", 0.0979, 0.2375, 0.7778], ["S", "2i", 0.2386, 0.5347, 0.1958], ["S", "2i", 0.2538, 0.886, 0.3787], ["S", "2i", 0.275, 0.0718, 0.9977], ["S", "2i", 0.2903, 0.2522, 0.6041], ["S", "2i", 0.4438, 0.8788, 0.1962]], "relaxed_in": "r²SCAN+rVV10", "starting_structure": "a measured one from the Crystallography Open Database"}, "values": {"filled_shells": {"Tl 6s": {"electrons_per_atom": 1.8, "centre_eV": -4.16, "lower_mark_eV": -6.2, "upper_mark_eV": -0.7}, "Tl 6p": {"electrons_per_atom": 1.1, "centre_eV": null, "lower_mark_eV": null, "upper_mark_eV": -0.8}, "Zr 4d": {"electrons_per_atom": 2.5, "centre_eV": null, "lower_mark_eV": null, "upper_mark_eV": -0.9}, "S 3p": {"electrons_per_atom": 4.6, "centre_eV": -2.07, "lower_mark_eV": -4.7, "upper_mark_eV": -0.5}}, "shares_within_0.3_eV_of_the_valence_band_top_percent": {"S 3p": 68, "Tl 6s": 20, "Tl 6p": 7, "Zr 4d": 3, "the rest": 2}, "shares_within_0.3_eV_of_the_conduction_band_bottom_percent": {"Tl 6p": 49, "Zr 4d": 28, "S 3p": 8, "Tl 6s": 5, "the rest": 9}, "shares_of_the_highest_filled_state_percent": {"S 3p": 68, "Tl 6s": 20, "Tl 6p": 8, "Zr 4d": 2, "the rest": 2}, "shares_of_the_lowest_empty_state_percent": {"Tl 6p": 58, "Zr 4d": 17, "S 3p": 8, "Tl 6s": 5, "the rest": 13}}, "ground_state": {"method": "r²SCAN+rVV10", "program": "our DFT code", "energy_above_hull_meV_per_atom": 0, "magnetic_order": "none"}, "notes_on_the_results": {"notes": ["Part of Tl 6p lies far down, among the s bands, which pull its lower mark down to −12.2 eV, and can pull its centre too, which comes out at −4.12 eV, so neither is given as a value.", "Part of Zr 4d lies far down, among the s bands, which pull its lower mark down to −10.0 eV, and can pull its centre too, which comes out at −3.04 eV, so neither is given as a value.", "The remaining notes are on the crystal's structure and ground state.", "The ground state's band edges weren't searched for again with spin–orbit coupling, so its gap with that may be too wide."]}, "run_times": {"this_property": ["Our DFT code, r²SCAN+rVV10 single point with density of states (45 atoms, 3×3×3 k-mesh, 196-point k-mesh for the density of states): 9.8 min on 16 vCPUs (AMD EPYC)."]}}